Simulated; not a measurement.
{"formula": "ThTiAsO", "space_group": "P4/nmm", "property": "relaxed structure and formation energy", "method": {"name": "r²SCAN", "program": "our DFT code", "known_error": "On compounds other than oxides and halides in our tests, it missed measured formation enthalpies by 0.06 eV per atom and volumes by 1.6% on average. Its competing phases and elements may have used any of our builds. Put on one zero, their energies agreed within 0.13 meV per atom in nine of ten, but about one magnetic run in fifty ended in another state."}, "notes": ["A learned potential took the relaxation's first steps, and DFT finished it. No distortion of lower symmetry was looked for, except any that an order of spins or orbitals brings, so the crystal may be unstable against one.", "The values with spin–orbit coupling rest on a further run, with no atom moved and the spins started along c. All the others leave it out. In our tests on ThN and ThTe, the coupling raised the formation energy by 0.01 eV per atom in our DFT code, but by 0.06 and 0.03 in VASP.", "The hull is built from a list of measured and predicted phases of these elements, in the same method. Most of those were relaxed by a learned potential and then loosely by DFT, which in a few left the potential's cell as it was.", "In our tests the cohesive energies of 22 transition metals missed by 0.4 eV per atom on average, and a compound carries its elements' errors in proportion.", "In our tests the cohesive energies of Th to Cm missed by up to 1 eV per atom.", "Our list of phases has no other structure of this formula, so none was compared.", "Thorium has no stable isotope, so this crystal is radioactive.", "r²SCAN can give a metal moments that are too large, or that the real one lacks, and can choose the wrong order."], "caution": "Some of these results are doubtful; see the notes after them.", "structure": {"origin_choice": 2, "cell": {"a": 3.96, "c": 9.129}, "sites": [["Th", "2c", 0.25, 0.25, 0.3523], ["Ti", "2a", 0.75, 0.25, 0], ["As", "2c", 0.25, 0.25, 0.806], ["O", "2b", 0.75, 0.25, 0.5]], "relaxed_in": "r²SCAN", "before_relaxation": {"source": "a calculated one from the Open Quantum Materials Database", "space_group": "P4/nmm", "origin_choice": 2, "cell": {"a": 3.981, "c": 9.125}, "sites": [["Th", "2c", 0.25, 0.25, 0.3492], ["Ti", "2a", 0.75, 0.25, 0], ["As", "2c", 0.25, 0.25, 0.8088], ["O", "2b", 0.75, 0.25, 0.5]]}}, "values": {"formation_energy_eV_per_atom": -2.307, "energy_above_hull_meV_per_atom": 18, "cohesive_energy_eV_per_atom": 6.39, "band_gap_eV": 0.0, "states_at_fermi_level_per_eV_per_atom": 0.19, "unenhanced_sommerfeld_coefficient_mJ_per_K2_per_mol_of_atoms": 0.44, "density_g_per_cm3": 8.6, "volume_Å3_per_atom": 17.9, "magnetic_order": "antiferromagnetic", "kind_of_order_is_decided_in_this_method": true, "net_moment_μB_per_formula_unit": 0.0, "formation_energy_with_spin_orbit_eV_per_atom": -2.306, "band_gap_with_spin_orbit_eV": 0.0, "states_at_fermi_level_with_spin_orbit_per_eV_per_atom": 0.19, "dimensions_of_bonding": 3, "is_polar": false, "nearest_neighbours_Å": {"Th–O": 2.4, "Ti–As": 2.66}, "neighbours": {"Th": "4 O at 2.40 Å and 4 As at 3.15 Å [1 more As at 4.14 Å]", "Ti": "4 As at 2.66 Å and 4 Ti at 2.80 Å [TiAs₄ tetrahedron, angles 96 to 116°]", "As": "4 Ti at 2.66 Å and 4 Th at 3.15 Å", "O": "4 Th at 2.40 Å"}, "shortest_distances_of_other_pairs_Å": {"Th–Ti": 3.78, "Th–Th": 3.89}, "lowest_mixture_of_other_formulas": [{"formula": "Ti2As", "space_group": "Pnma", "share_of_atoms": 0.375, "formation_energy_eV_per_atom": -0.938, "structure_is_from": "OQMD"}, {"formula": "ThO2", "space_group": "Fm-3m", "share_of_atoms": 0.375, "formation_energy_eV_per_atom": -4.194, "structure_is_from": "the Materials Project"}, {"formula": "ThAs", "space_group": "Fm-3m", "share_of_atoms": 0.25, "formation_energy_eV_per_atom": -1.603, "structure_is_from": "the Materials Project"}], "energy_above_that_mixture_meV_per_atom": 18}, "notes_on_the_results": {"notes": ["The states at the Fermi level are averaged over about 0.1 eV. Its bands overlap so little that this average may be what gives it most of them, so they and the Sommerfeld coefficient are only rough.", "Through its 4 As and 4 O, Th shares faces with 4 Th, edges with 4 Th and 4 Ti, and corners with 4 Th and 8 Ti. Through its 4 As, Ti shares edges with 4 Th and 4 Ti, and corners with 8 Th and 4 Ti (Ti–As–Ti 96°).", "The formation energy is relative to fcc Th, ω-Ti (lower in r²SCAN than its usual form), black As (not its usual form) and O₂ molecules.", "In its magnetic order, a distortion shifts atoms by up to 0.01 Å, which is averaged out in the structure that is given.", "It has no gap, as the valence and conduction bands overlap, by at least 0.15 eV.", "With spin–orbit coupling it has no gap, as the valence and conduction bands overlap by at least 0.15 eV. Without it there is none, as they overlap by at least 0.15 eV. The two overlaps come from different k-points, so a change in them needn't all be the coupling's.", "Its bands, in r²SCAN, touch or overlap only slightly, and that functional can close a real gap."]}, "run_times": {"relaxation_and_ground_state": ["The learned potential PET-MAD, first guess at the structure, which DFT may not use (8 atoms): 13 s on 4 vCPUs (AMD EPYC).", "Our DFT code, r²SCAN single point, 11 runs: from 9 s (8 atoms, 64 k-points, spin-polarised) to 1.7 min (16 atoms, 128 k-points, spin-polarised, light settings) on 4 vCPUs (Intel Xeon), summing to 6.7 min.", "Our DFT code, r²SCAN single point, 9 runs (spin-polarised): from 12 s (16 atoms, 128 k-points, light settings) to 3.0 min (16 atoms, 400 k-points) on 16 vCPUs, summing to 6.6 min.", "Our DFT code, r²SCAN relaxation, 5 runs (spin-polarised): from 13 s (8 atoms, 256 k-points, 6 steps) to 40 s (16 atoms, 147 k-points, 6 steps) on 16 vCPUs (Intel Xeon), summing to 2.0 min.", "Our DFT code, r²SCAN single point with band energies, 3 runs (16 atoms, 400 k-points, spin-polarised): from 42 s (bands at 30 k-points) to 79 s (bands at 226 k-points) on 16 vCPUs (Intel Xeon), summing to 2.9 min.", "Our DFT code, r²SCAN single point with density of states (16 atoms, 72 k-points, 576-point k-mesh for the density of states, spin-polarised): 65 s on 16 vCPUs (Intel Xeon).", "Our DFT code, r²SCAN+SOC single point with density of states (16 atoms, 72 k-points, 576-point k-mesh for the density of states): 3.1 min on 16 vCPUs (Intel Xeon).", "Our DFT code, r²SCAN+SOC single point with band energies (16 atoms, 72 k-points, bands at 14 k-points): 95 s on 16 vCPUs (Intel Xeon).", "Together these used 5.1 vCPU-hours."]}}